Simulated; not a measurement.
{"formula": "BaO", "space_group": "P6_3/mmc", "property": "electronic permittivity and Born charges", "method": {"name": "HSE06 perturbation theory, with the ions held, on the structure from r²SCAN", "program": "dft", "known_error": "In our tests of HSE06 on 19 crystals without moments, the electronic permittivity was typically 2% from the measured one, and at worst 35% too low."}, "notes": ["The indices and the reflectance, at normal incidence, hold well below the gap and above the vibrations, and the polarisability is by Clausius and Mossotti's relation. A single permittivity is a mean over directions, and the single index and the reflectance follow from the mean electronic permittivity. The principal indices are listed lowest first, and the birefringence is their spread.", "Tensors have x along a and y in the plane of a and b, and a Born tensor is that of the atom at its site's listed position, with a row for each direction of the field. An element's sites are numbered in the structure's order.", "The structure's stability wasn't tested in HSE06.", "The remaining notes are on the crystal's structure and ground state.", "The gap in r²SCAN is typically 20 to 30% too narrow, by our tests."], "structure": {"cell": {"a": 3.865, "c": 52.048}, "sites": [["Ba", "2a", 0, 0, 0], ["Ba", "2c", "1/3", "2/3", 0.25], ["Ba", "4e", 0, 0, 0.1252], ["Ba", "4f", "1/3", "2/3", 0.0626], ["Ba", "4f", "1/3", "2/3", 0.6874], ["O", "4e", 0, 0, 0.2184], ["O", "4f", "1/3", "2/3", 0.1563], ["O", "4f", "1/3", "2/3", 0.531], ["O", "4f", "1/3", "2/3", 0.5942]], "relaxed_in": "r²SCAN", "starting_structure": "a calculated one from the Materials Project"}, "values": {"electronic_permittivity": 3.76, "refractive_index": 1.94, "principal_refractive_indices": [1.933, 1.933, 1.95], "birefringence": 0.017, "reflectance_below_the_gap": 0.102, "electronic_polarisability_Å3_per_formula_unit": 4.81, "electronic_permittivity_tensor": [[3.73, 0, 0], [0, 3.73, 0], [0, 0, 3.8]], "born_charges_e": [{"site": "Ba1", "mean": 2.69, "tensor": [[2.67, 0, 0], [0, 2.67, 0], [0, 0, 2.73]]}, {"site": "Ba2", "mean": 2.53, "tensor": [[2.45, 0, 0], [0, 2.45, 0], [0, 0, 2.7]]}, {"site": "Ba3", "mean": 2.7, "tensor": [[2.67, 0, 0], [0, 2.67, 0], [0, 0, 2.76]]}, {"site": "Ba4", "mean": 2.53, "tensor": [[2.45, 0, 0], [0, 2.45, 0], [0, 0, 2.7]]}, {"site": "Ba5", "mean": 2.7, "tensor": [[2.67, 0, 0], [0, 2.67, 0], [0, 0, 2.76]]}, {"site": "O1", "mean": -2.61, "tensor": [[-2.56, 0, 0], [0, -2.56, 0], [0, 0, -2.72]]}, {"site": "O2", "mean": -2.7, "tensor": [[-2.66, 0, 0], [0, -2.66, 0], [0, 0, -2.79]]}, {"site": "O3", "mean": -2.61, "tensor": [[-2.56, 0, 0], [0, -2.56, 0], [0, 0, -2.72]]}, {"site": "O4", "mean": -2.61, "tensor": [[-2.56, 0, 0], [0, -2.56, 0], [0, 0, -2.72]]}]}, "measured": ["Measured on BaO (Fm-3m): electronic permittivity 3.83.", "Measured on BaO (Fm-3m): electronic permittivity 3.9 (square of refractive index).", "Measured on BaO (Fm-3m): refractive index 1.98 (at 589.3 nm, 293 K).", "Measured on BaO (rock-salt, Fm-3m): refractive index 1.98 (at 589 nm).", "Measured on BaO (Fm-3m): refractive index 1.9 (at 589 nm)."], "ground_state": {"method": "r²SCAN", "program": "dft", "energy_above_hull_meV_per_atom": 10, "magnetic_order": "none"}, "notes_on_the_results": {"notes": ["The remaining notes are on the crystal's structure and ground state.", "The crystal's relaxation began in space group Cmcm with 32 atoms in the primitive cell, and ended within 0.03 Å of the higher symmetry of space group P6_3/mmc.", "The crystal lies 10 meV per atom above another structure of this formula, a measured one (COD 9008599) in space group Fm-3m."]}, "run_times": {"this_property": ["HSE06 single point (32 atoms, 25 k-points): 1.7 min on 16 vCPUs (Intel Xeon).", "HSE06 DFPT permittivity and Born charges with their ground state (32 atoms, 25 k-points, further k-points of its own for the field's response): 3.9 min on 32 vCPUs (Intel Xeon).", "Together these used 2.5 vCPU-hours."]}}